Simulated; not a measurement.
{"formula": "Ba5V5O14", "space_group": "P1", "property": "relaxed structure and formation energy", "method": {"name": "r²SCAN+U (U = 1 eV on V)", "program": "dft", "known_error": "On oxides and halides with a U in our tests, it missed measured formation enthalpies by 0.03 eV per atom and volumes by 1% on average. Its competing phases and elements may have used any of our builds. Put on one zero, their energies agreed within 0.13 meV per atom in nine of ten, but about one magnetic run in fifty ended in another state."}, "notes": ["DFT took every step of the relaxation. No distortion of lower symmetry was looked for, except any that an order of spins or orbitals brings, so the crystal may be unstable against one.", "The hull is built from a list of measured and predicted phases of these elements, in the same method. Most of those were relaxed by a learned potential and then loosely by DFT, which in a few left the potential's cell as it was.", "The energies of the metals with a U, and of O₂, F₂ and Cl₂, each have a shift that is fitted to measured formation enthalpies.", "A label such as Ba1 counts that element's sites, in the structure's order.", "The formation energy is relative to bcc Ba, V's fitted energy and O₂'s fitted energy.", "r²SCAN+U can choose the wrong magnetic order, or give one to a crystal that really has none."], "caution": "Some of these results are doubtful; see the notes after them.", "structure": {"cell": {"a": 5.766, "b": 5.709, "c": 23.713, "alpha": 90.22, "beta": 89.68, "gamma": 60.34}, "sites": [["Ba", "1a", 0, 0, 0], ["Ba", "1a", -0.0009, 0.0032, 0.8257], ["Ba", "1a", 0.0055, 1.0043, 0.4909], ["Ba", "1a", 0.0022, 1.0024, 0.3096], ["Ba", "1a", 0.3347, 0.3379, 0.7283], ["Ba", "1a", 0.3303, 0.3358, 0.9056], ["Ba", "1a", 0.3392, 0.3357, 0.3926], ["Ba", "1a", 0.3414, 0.3311, 0.2149], ["Ba", "1a", 0.7021, 0.6666, 0.6099], ["Ba", "1a", 0.6743, 0.6631, 0.1096], ["V", "1a", 0.0515, 0.9752, 0.1622], ["V", "1a", 0.2914, 0.3532, 0.0553], ["V", "1a", 0.3347, 0.3383, 0.543], ["V", "1a", 0.6524, 0.6689, 0.9715], ["V", "1a", 0.6695, 0.6732, 0.7554], ["V", "1a", 0.6637, 0.6708, 0.8628], ["V", "1a", 0.6708, 0.6707, 0.3572], ["V", "1a", 0.6736, 0.67, 0.4632], ["V", "1a", 0.6809, 0.6622, 0.2476], ["V", "1a", 1.0016, 0.0058, 0.675], ["O", "1a", 0.0097, 0.5015, 0.509], ["O", "1a", 0.1917, 0.1573, 0.1103], ["O", "1a", 0.2704, 0.3407, 0.6132], ["O", "1a", 0.196, 0.6441, 0.1112], ["O", "1a", 0.3358, 0.8389, 0.7002], ["O", "1a", 0.3683, 0.8165, 0.2075], ["O", "1a", 0.3528, 0.8207, 0.9147], ["O", "1a", 0.373, 0.8167, 0.4105], ["O", "1a", 0.5058, 0.5045, 0.5175], ["O", "1a", 0.5149, 1.0035, 0.0191], ["O", "1a", 0.5176, 0.5192, 0.811], ["O", "1a", 0.5129, 0.4811, 0.0191], ["O", "1a", 0.5116, 0.975, 0.8093], ["O", "1a", 0.5073, 1.0026, 0.5125], ["O", "1a", 0.5254, 0.9655, 0.3048], ["O", "1a", 0.5296, 0.5137, 0.3053], ["O", "1a", 0.9287, 0.0224, 0.6047], ["O", "1a", 0.7989, 0.828, 0.9144], ["O", "1a", 0.8114, 0.3688, 0.9161], ["O", "1a", 0.8224, 0.366, 0.4077], ["O", "1a", 0.8428, 0.8409, 0.2014], ["O", "1a", 0.8291, 0.8178, 0.4056], ["O", "1a", 0.8321, 0.3401, 0.7071], ["O", "1a", 0.8439, 0.3193, 0.2015], ["O", "1a", 0.8405, 0.8371, 0.7086], ["O", "1a", 0.9682, 0.5193, 0.8127], ["O", "1a", 1.0117, 0.4946, 0.0135], ["O", "1a", 0.971, 0.519, 0.2997]], "relaxed_in": "r²SCAN+U (U = 1 eV on V)", "before_relaxation": {"source": "a calculated one from the Materials Project", "space_group": "P1", "cell": {"a": 5.785, "b": 5.799, "c": 23.815, "alpha": 89.05, "beta": 89.5, "gamma": 60.57}, "sites": [["Ba", "1a", 0, 0, 0], ["Ba", "1a", 0.0005, 0.0042, 0.8173], ["Ba", "1a", 0.0049, 0.9983, 0.5008], ["Ba", "1a", 0.0079, 0.9959, 0.3175], ["Ba", "1a", 0.3323, 0.3378, 0.7217], ["Ba", "1a", 0.3378, 0.3293, 0.9038], ["Ba", "1a", 0.3395, 0.3359, 0.4049], ["Ba", "1a", 0.3438, 0.3302, 0.2216], ["Ba", "1a", 0.6692, 0.6643, 0.6088], ["Ba", "1a", 0.6719, 0.6573, 0.1096], ["V", "1a", 0.0424, 0.9799, 0.1641], ["V", "1a", 0.3039, 0.3515, 0.0558], ["V", "1a", 0.3561, 0.2928, 0.5565], ["V", "1a", 0.6623, 0.6669, 0.9696], ["V", "1a", 0.6623, 0.6861, 0.7489], ["V", "1a", 0.6696, 0.669, 0.8585], ["V", "1a", 0.6714, 0.6681, 0.3586], ["V", "1a", 0.6717, 0.6635, 0.4692], ["V", "1a", 0.6865, 0.6468, 0.2501], ["V", "1a", 0.9798, 0.0447, 0.6642], ["O", "1a", 0.0125, 0.4989, 0.5166], ["O", "1a", 0.1225, 0.1454, 0.1057], ["O", "1a", 0.1757, 0.1428, 0.6089], ["O", "1a", 0.2016, 0.618, 0.1137], ["O", "1a", 0.3305, 0.8195, 0.7017], ["O", "1a", 0.343, 0.8286, 0.2084], ["O", "1a", 0.3705, 0.8112, 0.9172], ["O", "1a", 0.3724, 0.8137, 0.4128], ["O", "1a", 0.4969, 0.4979, 0.5153], ["O", "1a", 0.5028, 0.9986, 0.0167], ["O", "1a", 0.5054, 0.5371, 0.81], ["O", "1a", 0.5104, 0.4824, 0.0164], ["O", "1a", 0.5148, 0.9853, 0.807], ["O", "1a", 0.5216, 0.9722, 0.5099], ["O", "1a", 0.5257, 0.9559, 0.3078], ["O", "1a", 0.5337, 0.496, 0.3102], ["O", "1a", 0.6878, 0.1459, 0.6087], ["O", "1a", 0.8119, 0.8199, 0.9099], ["O", "1a", 0.8156, 0.3674, 0.9119], ["O", "1a", 0.8218, 0.3701, 0.4157], ["O", "1a", 0.8216, 0.8664, 0.1955], ["O", "1a", 0.8303, 0.8076, 0.4112], ["O", "1a", 0.837, 0.3208, 0.7082], ["O", "1a", 0.8486, 0.3202, 0.2039], ["O", "1a", 0.8583, 0.8134, 0.6995], ["O", "1a", 0.965, 0.5233, 0.8055], ["O", "1a", 0.9814, 0.5101, 0.0089], ["O", "1a", 0.982, 0.5127, 0.3054]]}}, "values": {"formation_energy_eV_per_atom": -2.869, "energy_above_hull_meV_per_atom": 29, "band_gap_eV": 0.0, "states_at_fermi_level_per_eV_per_atom": 0.04, "unenhanced_sommerfeld_coefficient_mJ_per_K2_per_mol_of_atoms": 0.1, "density_g_per_cm3": 5.71, "volume_Å3_per_atom": 14.13, "magnetic_order": "ferromagnetic", "kind_of_order_is_decided_in_this_method": false, "net_moment_μB_per_formula_unit": 7.0, "dimensions_of_bonding": 3, "is_polar": true, "nearest_neighbours_Å": {"V–O": 1.7, "Ba–O": 2.64}, "neighbours": {"Ba1": "11 O at 2.67 to 3.19 Å", "Ba2 and Ba7": "12 O at 2.76 to 3.41 Å and 3 V at 3.40 to 3.46 Å [BaO₁₂ anticuboctahedron]", "Ba3, Ba5 and Ba10": "10 O at 2.64 to 2.96 Å", "Ba4 and Ba6": "12 O at 2.83 to 3.17 Å [BaO₁₂ anticuboctahedron]", "Ba8": "11 O at 2.72 to 2.96 Å", "Ba9": "10 O at 2.80 to 3.40 Å [2 more O at 3.77 to 3.88 Å]", "V1": "5 O at 1.92 to 2.04 Å [VO₅ square pyramid]", "V2": "5 O (1 at 1.72 and 4 at 1.95 to 1.98 Å) [VO₅ square pyramid]", "V3 and V10": "4 O at 1.70 to 1.82 Å [VO₄ tetrahedron, angles 103 to 122°]", "V4, V5 and V8": "6 O at 1.96 to 2.13 Å [VO₆ octahedron, angles 79 to 97°]", "V6 and V7": "6 O at 1.90 to 2.02 Å [VO₆ octahedron, angles 81 to 98°]", "V9": "6 O at 1.84 to 2.02 Å [VO₆ octahedron, angles 79 to 95°]", "O1, O2, O4, O6, O10, O12, O21, O23, O24 and O25": "2 V at 1.82 to 2.04 Å (165 to 177° apart) and 4 Ba at 2.74 to 3.28 Å", "O3": "1 V at 1.70 Å and 3 Ba (1 at 2.76, 1 at 2.86 and 1 at 3.40 Å)", "O5 and O9": "2 V (1 at 1.78 and 1 at 2.09 to 2.13 Å) (162° apart) and 4 Ba (3 at 2.81 to 2.96 and 1 at 3.40 to 3.41 Å)", "O7, O8, O11, O13, O15, O16, O18, O19, O20, O22, O26 and O28": "2 V at 1.90 to 2.03 Å (79 to 83° apart) and 4 Ba at 2.64 to 3.04 Å", "O14": "2 V at 1.81 and 2.01 Å (168° apart) and 4 Ba (3 at 2.86 to 2.94 and 1 at 3.30 Å)", "O17": "1 V at 1.71 Å and 3 Ba (1 at 2.73, 1 at 2.91 and 1 at 3.24 Å)", "O27": "2 V at 1.72 and 2.07 Å (174° apart) and 4 Ba (1 at 2.83, 2 at 2.87 and 1 at 3.00 Å)"}, "shortest_distances_of_other_pairs_Å": {"V–V": 2.51, "Ba–V": 3.27, "Ba–Ba": 3.8}, "lowest_mixture_of_other_formulas": [{"formula": "Ba3V2O8", "space_group": "R-3m", "share_of_atoms": 0.893, "formation_energy_eV_per_atom": -3.077, "structure_is_from": "the Materials Project"}, {"formula": "BaV10O15", "space_group": "Cmce", "share_of_atoms": 0.059, "formation_energy_eV_per_atom": -2.559, "structure_is_from": "the Materials Project"}, {"formula": "V", "share_of_atoms": 0.048}], "energy_above_that_mixture_meV_per_atom": 29, "lower_form_from_a_second_start": {"space_group": "Cc", "cell": {"a": 10.014, "b": 5.778, "c": 24.014, "beta": 90.19}, "sites": [["Ba", "4a", 0, 0.0023, 0], ["Ba", "4a", 0.0002, 0.0041, 0.1714], ["Ba", "4a", 0.1662, 0.4967, 0.5957], ["Ba", "4a", 0.1675, 0.4961, 0.7672], ["Ba", "4a", 0.349, 0.0159, 0.8836], ["V", "4a", 0.1661, 0.4984, 0.9485], ["V", "4a", 0.3337, 0.0016, 0.0271], ["V", "4a", 0.3342, 0.0056, 0.24], ["V", "4a", 0.3354, 0.0053, 0.1336], ["V", "4a", 0.4994, 0.4959, 0.8187], ["O", "4a", 0.0026, 0.4952, 0.4822], ["O", "4a", 0.1348, 0.454, 0.8793], ["O", "4a", 0.1669, 0.0039, 0.2935], ["O", "4a", 0.1835, 0.0005, 0.5817], ["O", "4a", 0.2489, 0.2485, 0.98], ["O", "4a", 0.2509, 0.25, 0.4732], ["O", "4a", 0.2573, 0.2186, 0.6846], ["O", "4a", 0.2568, 0.2296, 0.187], ["O", "4a", 0.4053, 0.2332, 0.0843], ["O", "4a", 0.4075, 0.226, 0.5807], ["O", "4a", 0.4175, 0.2501, 0.7848], ["O", "4a", 0.4176, 0.2522, 0.2878], ["O", "4a", 0.4646, 0.4649, 0.8879], ["O", "4a", 0.4854, 0.0002, 0.6832]]}}, "notes_on_the_results": {"notes": ["The states at the Fermi level are averaged over about 0.1 eV. Its bands overlap so little that this average may be what gives it most of them, so they and the Sommerfeld coefficient are only rough.", "The crystal's relaxation moved far from the starting structure.", "Through its 10 to 12 O, each Ba shares faces with 4 to 7 Ba and 2 to 7 V, edges with 0 to 2 Ba and 0 to 4 V, and corners with 6 to 10 Ba and 0 to 4 V. Through its 4 to 6 O, each V shares faces with 1 to 7 Ba and 0 to 2 V, edges with 0 to 5 Ba, and corners with 0 to 6 Ba and 0 to 5 V (V–O–V 162 to 177°).", "Started from a learned potential's guess instead, DFT relaxes the crystal into another form, with space group Cc and 14.47 Å³ per atom, which is 28 meV per atom lower. That form is ferromagnetic, with moments of up to 1.51 μB within atomic spheres.", "Neighbours in that form: Ba1 and Ba4 have 10 O at 2.65 to 2.98 Å. Ba2 and Ba3 have 12 O at 2.78 to 3.38 Å [BaO₁₂ anticuboctahedron]. Ba5 has 10 O (8 at 2.82 to 2.89 and 2 at 3.32 to 3.39 Å) [2 more O at 3.86 to 3.89 Å]. V1 and V5 have 4 O at 1.71 to 1.83 Å [VO₄ tetrahedron, angles 104 to 122°]. V2 and V3 have 6 O at 1.97 to 2.11 Å [VO₆ octahedron, angles 80 to 96°]. V4 has 6 O at 1.91 to 1.99 Å [VO₆ octahedron, angles 82 to 96°]. O1, O5, O11 and O12 have 2 V at 1.83 to 2.01 Å (169 to 174° apart) and 4 Ba at 2.82 to 3.26 Å. O2 and O13 have 1 V at 1.71 Å and 3 Ba (2 at 2.72 to 2.89 and 1 at 3.32 to 3.39 Å). O3 and O6 have 2 V (1 at 1.78 and 1 at 2.11 Å) (162° apart) and 4 Ba (3 at 2.82 to 2.98 and 1 at 3.37 to 3.38 Å). O4, O7, O8, O9, O10 and O14 have 2 V at 1.91 to 2.05 Å (80 to 81° apart) and 4 Ba at 2.65 to 2.94 Å. The shortest V–V distance is 2.55 Å, Ba–V 3.39 Å and Ba–Ba 3.80 Å.", "The other values and the later notes are of the crystal, and not of that form.", "Another structure of this formula, one from the Materials Project in space group P-3m1, lies 26 meV per atom below the crystal. That structure has a formation energy of −2.895 eV per atom and 14.6 Å³ per atom, and is listed with 24 atoms in its primitive cell. On its own mesh of k-points, that structure's gap is 0.4 eV in r²SCAN+U (a full calculation may find another magnetic order, and a gap that differs by about 1 eV). The Materials Project or the COD lists a sample in that space group.", "The lowest calculated mixture of competing phases rests on the fitted energy of V, with which that metal's compounds are usually off by 0.1 eV for each of its atoms, and seldom by over 0.3. Alloys and other metal-rich compounds of V are left out in r²SCAN+U, and one of them might lower the mixture.", "The magnetic order is undecided, since the lowest states are too close to rank with confidence.", "Occupations of the d shells' natural orbitals, out of 1 for each spin, with U = 1 eV on V: V3, majority 0.85, 0.35, 0.33, 0.32, 0.27 and minority 0.30, 0.29, 0.26, 0.22, 0.17; V10, majority 0.89, 0.35, 0.33, 0.32, 0.27 and minority 0.30, 0.28, 0.25, 0.22, 0.16; V1, majority 0.91, 0.90, 0.29, 0.25, 0.21 and minority 0.24, 0.19, 0.14, 0.11, 0.10; V5, majority 0.95, 0.87, 0.33, 0.28, 0.23 and minority 0.23, 0.20, 0.11, 0.09, 0.08. Other sites are left out.", "The electrons with a U may settle in several states, and this is the lowest that a search found in this cell.", "Any gap is under 0.05 eV, as the valence and conduction bands touch or nearly do. They are at most 0.01 eV apart.", "The crystal comes out as a metal with its U, which suits insulators: a U favours moments, and an order of charges or orbitals that would open a gap can be missed."]}, "run_times": {"relaxation_and_ground_state": ["The learned potential PET-OMat, first guess at the structure, which DFT may not use (48 atoms): 22 s on 4 vCPUs (AMD EPYC).", "r²SCAN+U single point, 146 runs: from 26 s (48 atoms, 30 k-points, light settings) to 16 min (96 atoms, 81 k-points, spin-polarised) on 16 vCPUs, summing to 5.3 h.", "r²SCAN+U search for the lowest filling of the orbitals, 4 runs (48 atoms, 9 k-points, spin-polarised, light settings): 53 s to 7.1 min each on 16 vCPUs (AMD EPYC), summing to 12 min.", "r²SCAN+U relaxation, 15 runs (spin-polarised): from 1.9 min (48 atoms, 30 k-points, 2 steps) to 42 min (96 atoms, 49 k-points, 12 steps) on 16 vCPUs (AMD EPYC), summing to 2.3 h.", "r²SCAN+U single point with band energies, 3 runs (48 atoms, 162 k-points, spin-polarised): from 3.8 min (bands at 7 k-points) to 8.7 min (bands at 197 k-points) on 16 vCPUs (AMD EPYC), summing to 18 min.", "Together these used 129 vCPU-hours."]}}